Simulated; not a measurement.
{"formula": "La5Ir2O12", "space_group": "C2/m", "property": "magnetic ground state among collinear orders", "method": {"name": "r²SCAN", "program": "The DFT code, and the DFT code for spin–orbit coupling, in r²SCAN's locally collinear form", "known_error": "On insulators without a U in our tests, it told rightly whether a magnet has a net moment or is an antiferromagnet in 124 of 135, missed measured ordered moments by 0.4 μB on average, and gave an order to 9 of 22 that really have none. Its competing phases and elements may have used one too. Put on one zero, their energies agreed within 0.13 meV per atom in nine of ten, but about one magnetic run in fifty ended in another state."}, "notes": ["The moments are spins alone, and a site's is that within a sphere whose radius is about 0.4 of its atom's shortest bond. That holds only a third to three quarters of a 4d or 5d ion's spin.", "A label such as O2 counts that element's sites, in the structure's order.", "The values with spin–orbit coupling rest on a further run, with no atom moved and the spins started along c. All the others leave it out.", "The ground state's two gaps alone don't show whether spin–orbit coupling has inverted the bands.", "The magnetic orders were compared without spin–orbit coupling, which is strong on Ir, and can change which is lowest."], "caution": "Some of these results are doubtful; see the notes after them.", "structure": {"cell": {"a": 12.89, "b": 6.2, "c": 7.67, "beta": 107.08}, "sites": [["La", "2a", 0, 0, 0], ["La", "4i", 0.3055, 0, 0.6646], ["La", "4i", 0.3069, 0, 0.1424], ["Ir", "4h", 0, 0.2464, 0.5], ["O", "4i", -0.0002, 0, 0.3353], ["O", "4i", 0.4989, 0, 0.6676], ["O", "8j", 0.1537, 0.2476, 0.0776], ["O", "8j", 0.159, 0.2627, 0.5792]], "relaxed_in": "r²SCAN", "starting_structure": "a calculated one from the Alexandria database"}, "values": {"magnetic_order": "antiferromagnetic", "kind_of_order_is_decided_in_this_method": true, "net_moment_μB_per_formula_unit": 0.0, "site_moments_μB": {"Ir": [0.6, -0.6], "O2": [0.08, -0.08], "O4": [0.13, -0.13]}, "with_spin_orbit": {"sizes_of_spin_moments_μB": {"Ir": 0.47}}, "without_it_on_the_same_k_points": {"sizes_of_spin_moments_μB": {"Ir": 0.61}}, "list_of_orders": [{"order": "the ground state's order (spins opposed in all of the Ir–Ir pairs at 3.04 Å, none at 3.14 Å, half at 6.47 Å and all at 7.68 Å)", "energy_meV_per_magnetic_atom": -24}, {"order": "spins opposed in all of the Ir–Ir pairs at 3.04 Å, none at 3.14 Å, half at 6.47 Å and none at 7.68 Å", "energy_meV_per_magnetic_atom": -24}, {"order": "spins opposed in none of the Ir–Ir pairs at 3.04 Å, none at 3.14 Å, all at 6.47 Å and none at 7.68 Å", "energy_meV_per_magnetic_atom": -1.3}, {"order": "spins opposed in none of the Ir–Ir pairs at 3.04 Å, none at 3.14 Å, all at 6.47 Å and all at 7.68 Å", "energy_meV_per_magnetic_atom": -1.2}, {"order": "parallel spins", "energy_meV_per_magnetic_atom": 0}]}, "ground_state": {"method": "r²SCAN", "program": "The DFT code, and the DFT code for spin–orbit coupling, in r²SCAN's locally collinear form", "energy_above_hull_meV_per_atom": 0}, "notes_on_the_results": {"notes": ["By their coarse meshes of k-points, the list's energies can be several meV off.", "Spins are opposed in all of the Ir–Ir pairs at 3.05 Å and in none at 3.15 Å. The spins form (1 1 −1) layers 2.4 Å apart, two up and two down.", "This is the lowest state found from 13 collinear starts. The list's distances and energies, per Ir, are from rougher runs with fewer k-points, on the structure relaxed from parallel spins. With the two compared states relaxed and with the full k-points, this state lies 31 meV per Ir below parallel spins. The list leaves out further states, from +0.6 up. In the list, the states at −1.3, −1.2 and 0 are metals.", "Without a U, the gap in r²SCAN of a compound with moments on an open d shell can be several times too narrow.", "The two runs' gaps are 0.36 eV with the coupling and 0.32 eV without it. The gap with the coupling is given as it stands, so its difference from the ground state's own gap includes the change of PAW data.", "With spin–orbit coupling, Ir's spin density can point many ways within each atom, and r²SCAN has no unique form for that. The run with it takes the locally collinear form, which follows the spin's direction at each point. The gap and Ir's spin can depend strongly on that choice, and on the code. The projected form, which is the DFT code's default and takes only the spin along one axis, tends to give narrower gaps, and the multicollinear form wider ones. None is known to be the most accurate.", "The integral of the spin density's size, whatever its direction, is 2.29 μB per formula unit with the coupling and 2.65 without it."]}}